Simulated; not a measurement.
{"formula": "La4Si2O7Se3", "space_group": "I4_1/amd", "property": "point defect", "of": {"defect": "Si vacancy"}, "method": {"name": "HSE06 supercell at one k-point, with the atoms held where r²SCAN left them after a search in PBEsol, and corrected for its size", "program": "VASP 6.6.1, with our DFT code for the band gap and the permittivities, and pydefect 0.10.1 for the correction"}, "notes": ["Charges from +2 to −4 were calculated, in a supercell of 64 atoms whose images lie 11.4 Å apart. There, at one mean-value k-point, away from Γ, VASP relaxed 42 defect structures with PBEsol, and then, with r²SCAN, the best at each charge that the defect held. A relaxation stops, often at its first step in the second functional, once it is predicted to gain under 4 meV more in the first or 8 meV in the second, and that gain is counted. One that runs out of steps may have up to 50 meV left. The size correction (after Kumagai and Oba) uses a static permittivity of 17.6 to 18.1 by axis.", "Only the nearest neighbours are listed, so longer bonds may be left out.", "The remaining notes are on the crystal's structure and ground state.", "The gap in r²SCAN is typically 20 to 30% too narrow, by our tests."], "caution": "Some of these results are doubtful; see the notes after them.", "values": {"host_band_gap_eV": 3.33, "stable_charges": null, "transition_levels": [{"charges": "0/-1", "above_valence_band_eV": null, "below_conduction_band_eV": null}, {"charges": "-1/-2", "above_valence_band_eV": null, "below_conduction_band_eV": null}, {"charges": "-2/-4", "above_valence_band_eV": 1.35, "below_conduction_band_eV": 1.98}]}, "structure": {"origin_choice": 2, "cell": {"a": 12.307, "c": 14.75}, "sites": [["La", "16g", 0.1719, 0.4219, 0.875], ["La", "16h", 0, 0.0094, 0.3343], ["Si", "16h", 0, 0.1266, 0.0944], ["O", "8e", 0, 0.25, 0.1376], ["O", "16h", 0, 0.0274, 0.1698], ["O", "32i", 0.1155, 0.1098, 0.0421], ["Se", "4a", 0, 0.75, 0.125], ["Se", "4b", 0, 0.25, 0.375], ["Se", "16f", 0.3529, 0, 0]], "relaxed_in": "r²SCAN", "starting_structure": "a calculated one from the Materials Project"}, "ground_state": {"method": "r²SCAN", "program": "our DFT code", "energy_above_hull_meV_per_atom": 0, "magnetic_order": "none"}, "notes_on_the_results": {"notes": ["VASP then ran HSE06 on four of the defect's structures and on the perfect cell, with the atoms held. Those are the states that were stable in r²SCAN or might become so, and the hybrid hasn't tested any other charge. The valence-band top is the perfect cell's highest level, moved by r²SCAN's step from its k-point to the true top, and the gap of 3.3 eV is HSE06's by our DFT code.", "As the Fermi level rises through the gap, the defect's charge seems to go from 0 to −1, then −2, then −4. (0/−1) isn't settled: at a charge of 0, a further hole may well be held like the one before it, but this method can't show by how much. (−1/−2) isn't settled: at a charge of −1, its hole might trap itself in so polar a crystal, and no distortion that would trap it was calculated. (−2/−4) lies 1.35 eV above the valence-band top and 1.98 eV below the conduction-band bottom. It takes more than one electron at once (negative U), and there the charge −3 lies 0.32 eV higher. It isn't known whether the defect can turn positive.", "Counting from the valence-band top, the study from r²SCAN's energies, in the same gap, has (0/−1) not settled; (−1/−2) not settled; (−2/−4) at 1.23 eV. Not all of that study's levels are settled.", "At a charge of −4, its 4 nearest O (at first 1.64 Å away) move by 0.2 to 0.4 Å outwards. At a charge of −2, one O atom nearby moves 1.0 Å away from the site, and then has 3 La at 2.26 to 2.35 Å and 1 Se at 2.72 Å, while 2 other O atoms move 0.5 to 1.0 Å, and two Se have formed a bond of 2.45 Å.", "At a charge of +1 at least one starting structure didn't settle, or rearranged the whole cell, and is left out. At a charge of −2 or above, the vacancy's holes can bond the anions around it in many ways. So further starting structures brought those anions together, or moved one towards the empty site. The most promising new structures, if any, were also relaxed in r²SCAN, and count where it finds them clearly lower. A still lower one isn't ruled out. Much of the conduction-band bottom lies on La, whose 4f levels r²SCAN misplaces, so the defect's levels are less sure than usual.", "The study in r²SCAN has these doubts, which the hybrid hasn't tested. With the Fermi level at the valence-band top, Se on Si's site and a distant vacancy of Se together cost 1.7 eV less, so there this vacancy may turn into such a pair.", "HSE06 often makes so wide a gap too narrow, by a few tenths of an eV or, in the widest, by over 2 eV, so levels may lie further from one edge or both than is given, and one just inside the true gap may be missed."], "on_the_method": {"known_error": "This sort of defect wasn't checked systematically, but donors' levels deeper than 0.1 eV were 0.3 eV from measured ones on average, and anion vacancies' 0.5 eV."}}, "run_times": {"this_property": ["Our DFT code, r²SCAN single point (64 atoms, 2×2×2 k-mesh): 23 s on 4 vCPUs (AMD EPYC).", "Our DFT code, HSE06 single point with band energies (64 atoms, 2×2×2 k-mesh, bands at 1 k-point): 14 min on 32 vCPUs (AMD EPYC).", "Our DFT code, r²SCAN single point with band energies (64 atoms, 16 k-points, bands at 4 k-points): 23 s on 16 vCPUs (AMD EPYC).", "Our DFT code, r²SCAN DFPT Γ-point phonons, permittivity and Born charges with their ground state (64 atoms, 16 k-points, further k-points of its own for the field's response): 5.2 min on 16 vCPUs (AMD EPYC).", "pydefect, finite-size charge corrections, 49 runs: 2 to 4 s each on 4 vCPUs, summing to 2.0 min.", "Its runs, timed or not, include those on the perfect crystal, and the semilocal search for the defect's structures."]}}